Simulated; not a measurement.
{"material": "amorphous Si₉₀Zr₁₀ oxide", "nominal_atomic_percent": {"O": 66.67, "Si": 30.0, "Zr": 3.33}, "how_its_cells_were_made": "The learned potential PET-MAD-S 1.6 cooled 6 melts of about 100 atoms (starting temperature 4300 to 4500 K) at 95 to 99 K/ps, with its pressure corrected to DFT's, to 45% of their starting temperature, and then to 300 K in a few ps. VASP, in r²SCAN+rVV10 without spin, then relaxed each glass's atoms and volume at 0 K. Springs kept the hot anions from pairing. So fast a quench leaves more disorder than a real glass has, and the composition may really crystallise or unmix.", "cell": "Number 6 of 6. One cell's values scatter about the glass's.", "atoms_in_the_cell": {"O": 66, "Si": 30, "Zr": 3}, "structure": {"method": "A learned potential's quench, last relaxed in r²SCAN+rVV10 by our DFT code.", "cubic_cell_side_angstrom": 11.323, "positions_angstrom": {"O": [[8.19, 4.15, 2.3], [1.11, 0.48, 2.39], [8.02, 7.24, 8.05], [3.38, 4.44, 3.79], [4.82, 10.86, 9.25], [11.18, 2.97, 0.23], [10.77, 9.64, 1.57], [5.5, 8.91, 4.87], [10.24, 3.07, 9.15], [10.06, 8.91, 7.32], [8.94, 10.3, 11.07], [7.62, 1.65, 1.8], [2.08, 5.53, 5.66], [0.17, 7.16, 6.15], [5.66, 8.18, 7.41], [4.85, 1.39, 11.18], [3.52, 10.04, 7.04], [0.67, 6.11, 0.86], [5.1, 8.6, 2.39], [1.54, 6.31, 3.23], [1.04, 9.68, 6.69], [10.21, 5.29, 10.5], [6.19, 2.39, 6.81], [5.78, 5.8, 8.64], [2.44, 11.27, 4.67], [3.9, 1.27, 7.49], [7.75, 9.11, 6.19], [1.72, 2.6, 5.21], [11.31, 10.25, 10.35], [2.46, 7.76, 7.95], [6.58, 6.07, 6.19], [7.05, 0.45, 10.16], [10.66, 2.11, 6.78], [10.18, 7.89, 11.06], [10.41, 5.48, 2.75], [4.94, 3.68, 9.89], [1.13, 3.85, 2.35], [3.6, 10.75, 2.3], [3.77, 7.07, 4.24], [5.44, 10.26, 0.42], [10.76, 9.15, 4.64], [6.17, 11.05, 2.86], [8.53, 5.56, 4.46], [5.85, 10.8, 6.77], [8.8, 11.14, 3.2], [0.55, 0.84, 8.49], [3.25, 3.27, 0.55], [8.55, 3.29, 11.2], [6.03, 3.51, 0.89], [1.09, 5.44, 7.98], [7.99, 9.75, 8.73], [4.25, 2.49, 5.22], [9.31, 0.65, 8.85], [0.97, 7.05, 9.92], [8.46, 3.23, 6.27], [10.83, 4.63, 6.13], [7.27, 1.52, 4.48], [11.09, 0.5, 4.89], [1.72, 0.92, 10.88], [4.15, 3.98, 7.47], [2.12, 10.19, 9.1], [6.48, 4.0, 4.67], [3.06, 1.92, 2.98], [9.9, 3.26, 4.18], [3.28, 5.68, 9.35], [6.23, 6.56, 3.67]], "Si": [[6.14, 9.27, 6.28], [10.44, 1.69, 8.38], [2.27, 9.34, 7.75], [4.53, 4.79, 8.83], [11.13, 8.71, 6.12], [4.56, 11.11, 7.69], [6.94, 5.56, 4.72], [4.74, 2.99, 0.02], [10.32, 9.48, 0.06], [6.5, 6.8, 7.62], [10.0, 3.3, 5.81], [5.54, 0.07, 10.59], [7.46, 0.69, 3.09], [1.98, 6.47, 8.83], [3.02, 2.94, 4.28], [5.1, 10.18, 2.0], [10.05, 3.67, 10.66], [7.58, 3.15, 1.18], [8.36, 10.96, 9.72], [11.12, 6.57, 10.92], [2.72, 5.86, 4.21], [1.12, 11.24, 9.81], [4.6, 2.58, 6.78], [9.28, 4.58, 3.4], [0.69, 5.67, 6.44], [0.63, 5.37, 2.28], [8.49, 8.74, 7.59], [5.15, 7.77, 3.78], [2.57, 0.34, 3.12], [7.09, 2.75, 5.51]], "Zr": [[1.56, 2.33, 1.08], [1.2, 0.82, 5.99], [10.67, 10.62, 3.3]]}}, "density": {"method": "The volume that VASP's r²SCAN+rVV10 gave after the learned potential's quench.", "known_error": "It was 4% from the measured density (root mean square) in 45 oxide glasses and dense films.", "g_per_cm3": 2.48}, "thermal_conductivity": {"method": "Calculated by the harmonic theory of Allen and Feldman, in r²SCAN+rVV10 without spin, by our plane-wave PAW DFT code. That relaxed the cell's atoms again at its volume, to 0.003 eV/Å, and found its force constants by perturbation theory, at 500 eV and Γ. They were interpolated to 4×4×4 wavevectors, with the long-ranged forces of the Born charges. A mode's diffusivity sums its couplings to the others by the heat flux, and we gave that sum's delta function a Gaussian's standard deviation of 1.5 meV, which is four spacings of the lower half of the modes. The modes have Bose–Einstein statistics, and the structure is frozen at every temperature. Anharmonicity, the long free paths of sound waves, any electrons' heat and a film's interfaces are left out.", "known_error": "It usually reads low, and it failed its check on films. For about 55 bulk oxide glasses at room temperature, it gave a median 0.8 of the measured value, and 0.65 to 1.1 for eight in ten. About a quarter of those were measured as diffusivities, which we multiplied by our own heat capacities. For 19 oxide and nitride films the median was 0.8 too, but that range was 0.5 to 1.6, and it predicted the changes between one laboratory's films no better than assuming none. In–Zn and In–Ga–Zn oxides read 0.45 to 0.75, and no oxide of Hf or Zr could be checked. Other temperatures are nearly unchecked, and the cold values can be much lower still, as Si₃N₄'s was at 100 K.", "at_300_k_w_per_m_k": 0.915, "along_x_y_and_z_at_300_k_w_per_m_k": [0.939, 0.959, 0.848], "by_temperature_w_per_m_k": {"100 K": 0.466, "150 K": 0.641, "200 K": 0.762, "250 K": 0.849, "300 K": 0.915, "400 K": 1.01, "500 K": 1.06, "600 K": 1.1}}, "dielectric_response": {"method": "Perturbation theory in r²SCAN+rVV10 by our DFT code, on a shifted 2×2×2 mesh, with the ions' part from the harmonic modes at Γ. One soft mode can dominate that part in a cell.", "known_error": "These weren't themselves checked against measurements. In 356 oxide cells both constants were a median 2% above those of a method in VASP, whose static constant erred by about 25% against measured oxides. That one was 1.6 to 1.8 times too high for five of nine films with much La or Zr, and only 0.4 to 0.6 of the four highest measured constants, those of Nb₂O₅, SrTa₂O₆, LaLuO₃ and a bismuth borate.", "electronic_dielectric_constant": 2.32, "static_dielectric_constant": 4.67, "mean_born_charges_e": {"O": -1.7, "Si": 3.3, "Zr": 4.31}}, "run_times": ["r²SCAN+rVV10 relaxation, perturbation theory with a field and Allen–Feldman sums in our DFT code (99 atoms): 483 s on 16 vCPUs (AMD EPYC)."]}